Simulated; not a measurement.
{"formula": "C14H11KO4", "space_group": "C2/c", "property": "band gap", "method": {"name": "HSE06, without phonons or spin–orbit coupling, but for the values that name the coupling", "program": "dft"}, "notes": ["Coordinates of k are in the reciprocal axes of the conventional cell."], "structure": {"cell": {"a": 29.239, "b": 3.704, "c": 11.018, "beta": 96.48}, "sites": [["K", "4e", 0, 0.3243, 0.25], ["H", "4a", 0, 0, 0], ["H", "8f", 0.104, -0.0127, 0.2157], ["H", "8f", 0.1348, 0.4371, 0.8763], ["H", "8f", 0.1847, 0.0765, 0.3029], ["H", "8f", 0.2163, 0.4688, 0.464], ["H", "8f", 0.2411, 0.3464, 0.1772], ["C", "8f", 0.0667, 0.1448, 0.9835], ["C", "8f", 0.1147, 0.2063, 0.0401], ["C", "8f", 0.1285, 0.1076, 0.1609], ["C", "8f", 0.1464, 0.3594, 0.9696], ["C", "8f", 0.174, 0.158, 0.2095], ["C", "8f", 0.1917, 0.4108, 0.0187], ["C", "8f", 0.2056, 0.3086, 0.1387], ["O", "8f", 0.0379, 0.0268, 0.0556], ["O", "8f", 0.0557, 0.2024, 0.8729]], "relaxed_in": "r²SCAN+rVV10", "starting_structure": "a measured one from the Crystallography Open Database"}, "values": {"band_gap_eV": 4.46, "gap_type": "indirect", "valence_top_at": "Γ", "conduction_bottom_at": "zone-boundary point k = (0.5, 0.5, 0)", "least_direct_gap_eV": 4.7, "least_direct_gap_at": "Γ", "band_gap_with_spin_orbit_eV": 4.46}, "ground_state": {"method": "r²SCAN+rVV10", "program": "dft", "energy_above_hull_meV_per_atom": 145, "band_gap_eV": 3.7, "magnetic_order": "none"}, "notes_on_the_results": {"notes": ["Spin–orbit coupling doesn't change the gap in r²SCAN on this structure, and so is taken not to change HSE06's.", "The remaining notes are on the crystal's structure and ground state.", "Its volume ends 5% smaller than in the measured structure from which it began. The calculation leaves out thermal and zero-point expansion."], "on_the_method": {"known_error": "In our tests on crystals other than halides to which it gave 4 to 6 eV, HSE06 missed 14 measured band gaps by 0.4 eV on average, nearly always too narrow, and 28 edges of absorption by as much, either way."}}, "run_times": {"this_property": ["HSE06 single point with band energies (60 atoms, 10 k-points, bands at 6 k-points): 59 s on 16 vCPUs (AMD EPYC).", "r²SCAN single point, 2 runs (60 atoms): 10 s (24 k-points) and 17 s (80 k-points) on 16 vCPUs (AMD EPYC).", "r²SCAN single point with band energies, 2 runs (60 atoms, 24 k-points): 16 s (bands at 21 k-points) and 25 s (bands at 61 k-points) on 16 vCPUs (AMD EPYC).", "r²SCAN+SOC single point with band energies (60 atoms, 24 k-points, with a search for the band edges over many further k-points): 40 s on 16 vCPUs (AMD EPYC).", "Together these used 45 vCPU-minutes.", "Of these, the runs added for a study of the band edges with spin–orbit coupling (methods run: r²SCAN, r²SCAN+SOC) used 29 vCPU-minutes.", "A calculation may also rest on runs that weren't added for it."]}}